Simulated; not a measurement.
{"formula": "AgWSbO6", "space_group": "P-31c", "property": "relaxed structure and formation energy", "method": {"name": "r²SCAN", "program": "our DFT code", "known_error": "On oxides and halides in our tests, it missed measured formation enthalpies by 0.07 eV per atom and volumes by 1% on average. Its competing phases and elements may have used any of our builds. Put on one zero, their energies agreed within 0.13 meV per atom in nine of ten, but about one magnetic run in fifty ended in another state."}, "notes": ["A learned potential took the relaxation's first steps, and DFT finished it. No distortion of lower symmetry was looked for, except any that an order of spins or orbitals brings, so the crystal may be unstable against one.", "The values with spin–orbit coupling rest on a further run, with no atom moved. All the others leave it out. In our tests on six compounds, our DFT code and VASP differed by 0.01 eV per atom on average in the coupling's effect on the formation energy.", "The hull is built from a list of measured and predicted phases of these elements, in the same method. Most of those were relaxed by a learned potential and then loosely by DFT, which in a few left the potential's cell as it was.", "In our tests the cohesive energies of 22 transition metals missed by 0.4 eV per atom on average, and a compound carries its elements' errors in proportion.", "The formation energy is relative to fcc Ag, bcc W, rhombohedral Sb and O₂ molecules.", "Our list of phases has no other structure of this formula, so none was compared.", "r²SCAN puts Cu's and Ag's filled d levels too high, so such a compound's gap is typically 0.8 to 1.5 eV too narrow, and can close."], "structure": {"cell": {"a": 5.274, "c": 10.08}, "sites": [["Ag", "2b", 0, 0, 0], ["W", "2c", "1/3", "2/3", 0.25], ["Sb", "2d", "2/3", "1/3", 0.25], ["O", "12i", 0.0087, 0.3894, 0.1432]], "relaxed_in": "r²SCAN", "before_relaxation": {"source": "a calculated one from the Alexandria database", "space_group": "P-31c", "cell": {"a": 5.354, "c": 10.447}, "sites": [["Ag", "2b", 0, 0, 0], ["W", "2c", "1/3", "2/3", 0.25], ["Sb", "2d", "2/3", "1/3", 0.25], ["O", "12i", 0.0078, 0.3874, 0.1452]]}}, "values": {"formation_energy_eV_per_atom": -1.558, "energy_above_hull_meV_per_atom": 109, "cohesive_energy_eV_per_atom": 4.94, "band_gap_eV": 0.82, "gap_is_direct": false, "least_direct_gap_eV": 1.03, "density_g_per_cm3": 6.97, "volume_Å3_per_atom": 13.49, "magnetic_order": "none", "formation_energy_with_spin_orbit_eV_per_atom": -1.547, "band_gap_with_spin_orbit_eV": 0.78, "least_direct_gap_with_spin_orbit_eV": 0.97, "dimensions_of_bonding": 3, "is_polar": false, "nearest_neighbours_Å": {"W–O": 1.93, "Sb–O": 1.99, "Ag–O": 2.49}, "neighbours": {"Ag": "6 O at 2.49 Å [AgO₆ octahedron]", "W": "6 O at 1.93 Å [WO₆ octahedron, angles 80 to 98°]", "Sb": "6 O at 1.99 Å [SbO₆ octahedron, angles 77 to 98°]", "O": "1 W at 1.93 Å, 1 Sb at 1.99 Å (W–O–Sb 102°) and 1 Ag at 2.49 Å"}, "shortest_distances_of_other_pairs_Å": {"W–Sb": 3.04, "Ag–W": 3.95, "Ag–Sb": 3.95}, "lowest_mixture_of_other_formulas": [{"formula": "AgSbO3", "space_group": "Fd-3m", "share_of_atoms": 0.556, "formation_energy_eV_per_atom": -1.151, "structure_is_from": "the Materials Project"}, {"formula": "WO3", "space_group": "Pbcn", "share_of_atoms": 0.444, "formation_energy_eV_per_atom": -2.313, "structure_is_from": "the Materials Project"}], "energy_above_that_mixture_meV_per_atom": 109}, "notes_on_the_results": {"notes": ["Through its 6 O, Ag shares corners with 6 W and 6 Sb. Through its 6 O, W shares edges with 3 Sb, and corners with 6 Ag. Through its 6 O, Sb shares edges with 3 W, and corners with 6 Ag.", "No moments survive from a start with parallel spins.", "The band gap is indirect, from M to Γ. The least direct gap lies at Γ."]}, "run_times": {"relaxation_and_ground_state": ["The learned potential PET-MAD, first guess at the structure, which DFT may not use (18 atoms): 14 s on 4 vCPUs (AMD EPYC).", "Our DFT code, r²SCAN single point, 4 runs (18 atoms): from 10 s (75 k-points) to 16 s (196 k-points) on 4 vCPUs, summing to 55 s.", "Our DFT code, r²SCAN relaxation (18 atoms, 75 k-points, 6 steps): 8 s on 16 vCPUs (AMD EPYC).", "Our DFT code, r²SCAN single point with band energies (18 atoms, 108 k-points, bands at 73 k-points): 11 s on 16 vCPUs (AMD EPYC).", "Our DFT code, r²SCAN single point with band energies (18 atoms, 108 k-points, bands at 9 k-points): 16 s on 4 vCPUs (AMD EPYC).", "Our DFT code, r²SCAN+SOC single point with band energies (18 atoms, 75 k-points, bands at 10 k-points): 12 s on 16 vCPUs (AMD EPYC).", "Together these used 14 vCPU-minutes."]}}